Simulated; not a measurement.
{"formula": "Fe3Ru", "space_group": "Pmmn", "property": "altermagnetism and spin splitting", "method": {"name": "r²SCAN", "program": "dft", "known_error": "Its classing of a given order agreed with a second analysis for all 137 antiferromagnets in our tests, so it is as sure as the calculated order and structure."}, "notes": ["In the calculated order, spins are parallel out to 2.66 Å, and opposed in all of the Fe1–Fe2 pairs at 2.72 Å and in none of the Fe2–Fe2 pairs at 3.55 Å. An element's sites are numbered as they come in the structure. The real crystal's pattern can be another.", "The remaining notes are on the crystal's structure and ground state.", "r²SCAN puts the magnetic metals Cr, Fe and Co too low in energy beside many of their compounds, so one that has been made can seem unstable, most of all where that element is among its competing phases.", "r²SCAN can give a metal moments that are too large, or that the real one lacks, and can choose the wrong order."], "values": {"is_altermagnet": false, "largest_spin_moment_within_a_sphere_μB": 2.93, "best_other_order_less_best_altermagnet_meV_per_magnetic_atom": -203}, "structure": {"origin_choice": 2, "cell": {"a": 4.276, "b": 5.005, "c": 4.665}, "sites": [["Fe", "2a", 0.25, 0.25, 0.163], ["Fe", "4e", 0.25, 0.0082, 0.6418], ["Ru", "2b", 0.25, 0.75, 0.1227]], "relaxed_in": "r²SCAN", "starting_structure": "a calculated one from the Alexandria database"}, "ground_state": {"method": "r²SCAN", "program": "dft", "energy_above_hull_meV_per_atom": 150, "magnetic_order": "antiferromagnetic"}, "notes_on_the_results": {"notes": ["It isn't an altermagnet, since a translation takes one spin's atoms to the other's, which makes the two spins' bands the same at every k-point. Of the orders that were searched, the best altermagnet lies 203 meV per Fe higher. That compares the best order of each sort on the structure and k-points of the search's rougher runs, and so leaves out what each gains by relaxing."]}}